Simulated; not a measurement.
{"formula": "MgMoO4", "space_group": "C2/m", "property": "relaxed structure and ground state", "method": {"name": "PBE0", "program": "dft", "in_general": "The crystal is relaxed with density functional theory in a plane-wave PAW code, using PBE0, a hybrid functional with a quarter of exact exchange, with spin. DFT starts from a learned potential's guess (PET-MAD or PET-OMat) where that lies near the starting structure, and from the starting structure too where the guess goes far. A few collinear magnetic orders are tried wherever a moment survives, and the relaxation keeps the starting symmetry unless such an order lowers it. All this is at 0 K, for perfectly ordered crystals, without zero-point energy, spin–orbit coupling, a Hubbard U or long-range dispersion forces. Here r²SCAN relaxes each crystal first and searches its magnetic orders. PBE0 then relaxes it again on a coarser k-mesh, and its energy is corrected to the usual mesh by the change that r²SCAN shows between the two. In HSE06, where we tested it, that leaves an error of about 2 meV per atom in an insulator, and up to 20 in a metal. Where both functionals give a crystal no moments and a gap of over 0.15 eV, and r²SCAN shows that the coarser mesh displaces its structure, that is corrected in the same way."}, "values": {"volume_Å3_per_atom": 13.45, "density_g_per_cm3": 3.79, "formation_energy_eV_per_atom": -2.329, "band_gap_eV": 6.17, "least_direct_gap_eV": 6.21, "magnetic_order": "none"}, "structure": {"cell": {"a": 10.299, "b": 9.309, "c": 7.028, "beta": 106.67}, "sites": [["Mg", "4g", 0, 0.18, 0], ["Mg", "4i", 0.2013, 0, 0.3587], ["Mo", "4h", 0, 0.2511, 0.5], ["Mo", "4i", 0.2709, 0, 0.9054], ["O", "4i", 0.1416, 0, 0.0385], ["O", "4i", 0.2024, 0, 0.6482], ["O", "8j", 0.0418, 0.1535, 0.3057], ["O", "8j", 0.1341, 0.3458, 0.0289], ["O", "8j", 0.1402, 0.3558, 0.6063]], "relaxed_in": "PBE0", "starting_structure": "a measured one from the Crystallography Open Database", "before_relaxation": {"space_group": "C2/m", "cell": {"a": 10.157, "b": 9.246, "c": 7.03, "beta": 105.9}, "sites": [["Mg", "4g", 0, 0.1766, 0], ["Mg", "4i", 0.1986, 0, 0.3593], ["Mo", "4h", 0, 0.2534, 0.5], ["Mo", "4i", 0.2712, 0, 0.9047], ["O", "4i", 0.1393, 0, 0.0383], ["O", "4i", 0.2003, 0, 0.6318], ["O", "8j", 0.0387, 0.1513, 0.3036], ["O", "8j", 0.1309, 0.3482, 0.0225], ["O", "8j", 0.1342, 0.3573, 0.6113]]}}, "measured": ["Measured at 293 K: a = 10.157 Å, b = 9.246 Å, c = 7.030 Å and β = 105.90° (Gemmi et al., Journal of Applied Crystallography, 2015; COD 2300504). The relaxed volume is 1.7% larger. In the measured cell, the relaxed fractional coordinates put every atom within 0.12 Å of its measured place."], "notes_on_the_results": {"notes": ["Relaxed MgMoO₄: space group C2/m, 24 atoms in the primitive cell, 13.45 Å³ per atom, 3.79 g/cm³", "Neighbours: Mg1 and Mg2 have 6 O at 2.03 to 2.19 Å [MgO₆ octahedron, angles 80 to 99°]. Mo1 and Mo2 have 4 O at 1.72 to 1.83 Å [MoO₄ tetrahedron, angles 105 to 119°]. O1 has 1 Mo at 1.83 Å and 3 Mg (1 at 2.16 and 2 at 2.19 Å). O2, O4 and O5 have 1 Mo at 1.72 to 1.74 Å and 1 Mg at 2.03 to 2.07 Å. O3 has 1 Mo at 1.79 Å and 2 Mg at 2.08 and 2.13 Å. The shortest Mg–Mg distance is 3.23 Å and Mg–Mo 3.45 Å.", "Formation energy: −2.329 eV per atom, from hcp Mg (space group P6_3/mmc), bcc Mo (space group Im-3m) and O₂ molecules.", "Magnetism: no moments.", "r²SCAN had relaxed the crystal to 13.38 Å³ per atom.", "Band gap (PBE0): 6.17 eV, indirect, from the zone-boundary point k = (1, 0, 0) to Γ. The least direct gap is 6.21 eV, at Γ. On this structure r²SCAN's gap is 4.29 eV, and its least direct gap is 4.33 eV. Here k is in the reciprocal axes of the conventional cell."]}, "run_times": {"this_calculation": ["r²SCAN single point, 2 runs (24 atoms): 6 s (120 k-points) and 7 s (36 k-points, spin-polarised) on 16 vCPUs.", "r²SCAN single point, 2 runs (24 atoms): 7 s (12 k-points) and 38 s (120 k-points) on 4 vCPUs.", "r²SCAN relaxation (24 atoms, 36 k-points, 5 steps): 14 s on 4 vCPUs (Intel Xeon 6975P-C).", "PBE0 relaxation (24 atoms, 12 k-points, 5 steps): 41 s on 16 vCPUs (Intel Xeon).", "r²SCAN single point with band energies, 4 runs (24 atoms, 36 k-points): from 9 s (bands at 17 k-points) to 16 s (bands at 76 k-points) on 16 vCPUs, summing to 45 s.", "PBE0 single point with band energies (24 atoms, 18 k-points, bands at 5 k-points): 60 s on 16 vCPUs (Intel Xeon).", "Together these used 46 vCPU-minutes."]}}